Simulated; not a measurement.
{"step": "CH3CH(CH3)NCCH2* → CH3C(CH3)NCCH2* + H*", "face": "NiSi₂(111)", "about": "Part of a network of reactions for the thermal atomic layer deposition of NiSi2 on itself. The slab was cut from the crystal at rev-vdW-DF2's lattice (a = 5.437 Å), and is 10.9 Å thick, with its lowest 50% of atoms held and Si outermost. In rev-vdW-DF2 it had the lowest surface energy of 18 endings of 9 low-index faces that aren't polar, each in its smallest cell, at chemical potentials midway between those of the film's equilibria with its two neighbouring solids. In rev-vdW-DF2's tests of this slab with Cl, CO and an adatom, a finer k-mesh than the energies' moved an energy of adsorption by up to 0.02 eV (2.5%), a wider cell (where the site was the same) by 0.009 eV (1.1%), and more held layers by 0.01 eV (1.2%), where the percentages are of those energies' mean size.", "method": "Plane-wave PAW DFT in our DFT code. rev-vdW-DF2 made the structures and vibrations, from starts that learned potentials proposed, and r²SCAN+rVV10, optB88-vdW and RPBE are single points on those structures. optB88-vdW is close kin to rev-vdW-DF2, so their agreement shows little, and RPBE has no dispersion, so it binds large fragments too weakly. A star marks what is adsorbed. Each fragment is alone in its cell on a clean face, where a film that grows is crowded and rough. Energies are electronic, with no zero-point energy unless they say so. The slab is Ni36Si72, with its lowest 54 atoms held, in a cell of 1.15 nm² by 30 Å, with a dipole correction. Its k-mesh is 2×2 shifted for structures and 3×3 shifted for energies, which are extrapolated from a Gaussian smearing of 0.2 eV. Each energy had a search for lower electronic states. rev-vdW-DF2's also tested for a magnet, and the other methods have spin only where it found one. Wavenumbers are with the slab held still, so by the reduced mass the stretch of a bond to one of its atoms is too low, by up to about half where that atom is much the lighter. Reactants and products are each at their lowest found, and apart, from runs that aren't among those timed here. Free molecules and solids were relaxed in rev-vdW-DF2 too, in cells and meshes of their own, and each method has one cutoff for them and the slab. Atoms count as bonded within 1.22 times the sum of their covalent radii plus 0.1 Å, and hollows of different stacking aren't told apart.", "search": "The learned potential PET-MAD began 18 scans and 40 guesses with the bonds half made, and refined the lowest, which it also tried at 24 other places. Another learned potential climbed from 32 copies of the lowest tops. DFT tried 1 of the lowest paths, and a lower one may exist. Moves between sites and conformers are taken to be faster than the step. One calculator jumped between all these structures, which is the likely cause of any warning on its trajectory's energy.", "known_errors": ["Against 15 barriers of small molecules on Ru, Rh, Ir and NiAl, derived from measurements (three are those of functionals that match molecular beams, one of them RPBE), the mean absolute error was 0.41 eV (46% of the mean size) in rev-vdW-DF2, 0.50 (55%) in r²SCAN+rVV10, 0.35 (39%) in optB88-vdW and 0.16 (18%) in RPBE. On average rev-vdW-DF2 put the 7 from the gas 0.56 eV (77%) too low, the 5 splittings on the surface 0.29 eV (31%) too low and the 3 recombinations 0.28 eV (22%) too high. In rev-vdW-DF2, 29 differences between them of over 0.2 eV (0.87 on average) were 58% off, and 86% had the right sign. So rev-vdW-DF2 missed our pass mark (0.2 eV and 25%, with differences under 50% off and 85% right in sign). RPBE met it. Trends between faces are barely tested. No measured case had a halogen, a precursor or a large ligand, or was on Mo or a silicide.", "A random 162 steps were searched again on PET-MAD alone, about three times as hard and from another seed. In rev-vdW-DF2 its top was over 0.1 eV lower (about 14% of a typical barrier) in 24, and that much higher in 11. Only 10 of the lower ones were converged saddles that lead to the products, and those were at most 0.5 eV lower.", "As a test of the program alone, VASP made r²SCAN+rVV10 single points on the same structures for 1099 steps of smaller fragments without spin. Its barriers differed from our DFT code's by a mean 0.004 eV (0.6% of their mean size), and by at most 0.03."], "outcome": "The top is a saddle that was converged on DFT's forces, with a negative curvature along its mode. DFT relaxations from its two sides gave the structures before and after it. Those could stop at 0.05 eV/Å, so either may be a shelf and no true minimum.", "top_above_the_reactants_eV": {"rev-vdW-DF2": 0.89, "r²SCAN+rVV10": 0.91, "optB88-vdW": 0.92, "RPBE": 1.0, "range": "0.11 eV, 12% of their mean size (0.03 eV without RPBE)"}, "top_above_the_free_molecule_eV": {"rev-vdW-DF2": -1.35, "r²SCAN+rVV10": -1.56, "optB88-vdW": -1.32, "RPBE": 0.08, "range": "1.64 eV, 152% of their mean size (0.24 eV without RPBE)", "signs": "differ, but only by RPBE's"}, "reaction_energy_eV": {"rev-vdW-DF2": 0.5, "r²SCAN+rVV10": 0.42, "optB88-vdW": 0.5, "RPBE": 0.49, "range": "0.08 eV, 17% of their mean size (0.08 eV without RPBE)", "signs": "agree"}, "rates": {"about": "By transition-state theory, at kT/h over the highest in free energy of the top and the two sides, with no tunnelling, diffusion or count of equivalent paths. Where two fragments meet, a constant is per site, and is to be multiplied by both coverages. The adsorbate's atoms vibrate harmonically on a rigid slab, with imaginary modes and those under 50 cm⁻¹ raised to that, which understates the entropy of what is loosely bound.", "°C": [200, 300, 400], "forward": {"rev-vdW-DF2_zero_point_change_to_the_top_eV": -0.18, "rev-vdW-DF2_prefactor_over_the_top_at_300_°C_per_s": "2.8e+12", "log10_rate_constant_per_s": {"rev-vdW-DF2": [4.9, 6.3, 7.2], "r²SCAN+rVV10": [4.6, 6.0, 7.0], "optB88-vdW": [4.5, 6.0, 7.0], "RPBE": [3.7, 5.3, 6.4], "range": [1.2, 1.0, 0.8], "range_without_RPBE": [0.4, 0.3, 0.2]}}, "backward": {"rev-vdW-DF2_zero_point_change_to_the_top_eV": -0.04, "rev-vdW-DF2_prefactor_over_the_top_at_300_°C_per_s": "6.4e+11", "log10_rate_constant_per_s": {"rev-vdW-DF2": [8.1, 8.7, 9.2], "r²SCAN+rVV10": [7.0, 7.8, 8.4], "optB88-vdW": [7.8, 8.5, 9.0], "RPBE": [6.8, 7.7, 8.3], "range": [1.3, 1.0, 0.9], "range_without_RPBE": [1.1, 0.9, 0.8]}}, "from_the_gas": {"about": "Of an ideal gas that is trapped at every collision, and then either leaves or takes this step, on 15 sites a nm².", "collisions_per_site_and_s_at_10_Pa": [8900.0, 8000.0, 7400.0], "log10_chance_per_collision": {"rev-vdW-DF2": [0.0, 0.0, 0.0], "r²SCAN+rVV10": [0.0, 0.0, 0.0], "optB88-vdW": [0.0, 0.0, 0.0], "RPBE": [-6.5, -6.5, -6.5], "range": [6.5, 6.5, 6.5], "range_without_RPBE": [0.0, 0.0, 0.0]}}}, "in_rev-vdW-DF2": {"apart": {"CH3CH(CH3)NCCH2*": "C to 1 Si; C to 1 Ni and 1 Si; N to 1 Si", "CH3C(CH3)NCCH2*": "C to 1 Si; C to 1 Ni and 1 Si; N to 1 Si", "H*": "H to 1 Si"}, "along_the_path": {"before": {"eV_against_the_top_on_the_structures_mesh": -0.77, "parting_C6–H7_Å": 1.11, "bonded": "C to 1 Si; C to 1 Ni and 1 Si; N to 1 Si"}, "top": {"eV_against_the_top_on_the_structures_mesh": 0.0, "parting_C6–H7_Å": 1.66, "bonded": "C to 1 Si; C to 1 Ni and 1 Si; N to 1 Si; H to 1 Si"}, "after": {"eV_against_the_top_on_the_structures_mesh": -0.37, "parting_C6–H7_Å": 3.18, "bonded": "C to 1 Si; C to 1 Ni and 1 Si; N to 1 Si; H to 1 Si"}}, "at_the_top": {"bonds_to_the_slab_Å": {"C1–Si(s)": [1.97], "C4–Si(s)": [1.92], "C4–Ni(s)": [2.04], "N5–Si(s)": [1.86], "H7–Si(s)": [1.64]}, "own_bonds_Å": {"C1–C4": 1.52, "C4–N5": 1.46, "N5–C6": 1.35, "C6–C8": 1.5, "C6–C12": 1.5}, "bader_charge_e": -2.09, "bader_charges_e": {"C1": -0.56, "C4": -0.46, "N5": -1.37, "C6": 0.48, "C8": 0.03, "C12": 0.02}, "work_function_eV": {"clean": 4.74, "with_it": 3.83}, "d_band_centre_of_the_bonded_atoms_when_clean_eV": -2.67, "largest_move_of_a_slab_atom_Å": 0.23, "wavenumbers_cm-1": "705i 98 129 141 172 180 188 228 271 303 425 441 502 509 589 638 711 804 833 895 922 976 993 1012 1058 1075 1110 1238 1262 1344 1356 1362 1397 1409 1416 1432 1458 2913 2922 2923 2966 2987 2996 3025 3039", "structure_Å": "C1 0.00 0.00 1.63; H2 -0.97 0.30 2.06; H3 0.78 0.11 2.40; C4 -0.01 -1.40 1.03; N5 1.09 -2.27 1.47; C6 0.97 -3.26 2.38; H7 0.60 -4.64 1.53; C8 -0.24 -3.28 3.28; H9 -0.27 -4.22 3.84; H10 -0.17 -2.44 4.00; H11 -1.17 -3.17 2.72; C12 2.26 -3.80 2.92; H13 2.10 -4.76 3.44; H14 3.00 -3.96 2.12; H15 2.69 -3.07 3.63; Si(s) 0.32 1.10 0.03; Ni(s) 0.38 -1.10 -0.95; Si(s) -1.50 -2.15 0.08; Si(s) 2.22 -2.23 -0.01; Si(s) 0.40 -5.40 0.09"}}, "notes": ["No barrier was sought between the gas and its adsorbed state."], "run_times": ["a search for a fragment's poses with the learned potential PET-MAD (123 atoms): 913 s on 16 vCPUs (AMD EPYC).", "a search for a step's saddles with the learned potential PET-MAD (123 atoms): 1,712 s on 16 vCPUs (AMD EPYC).", "rev-vdW-DF2 search for a saddle and its ends in our DFT code, with the learned potential PET-MAD choosing the steps (123 atoms): 546 s on 16 vCPUs (AMD EPYC).", "rev-vdW-DF2 relaxation of a slab in our DFT code (108 atoms): 33 s on 16 vCPUs (AMD EPYC).", "rev-vdW-DF2 single point on a slab in our DFT code, with a search for lower electronic states, 3 runs (108 to 123 atoms): 26 to 335 s each on 16 vCPUs (AMD EPYC).", "r²SCAN+rVV10 single point on a slab in our DFT code, with a search for lower electronic states, 2 runs (108 to 123 atoms): 154 to 225 s each on 16 vCPUs (AMD EPYC).", "optB88-vdW single point on a slab in our DFT code, with a search for lower electronic states, 2 runs (108 to 123 atoms): 47 to 59 s each on 16 vCPUs (AMD EPYC).", "RPBE single point on a slab in our DFT code, with a search for lower electronic states, 2 runs (108 to 123 atoms): 34 to 59 s each on 16 vCPUs (AMD EPYC).", "searches for saddles and their ends with a learned potential, and not DFT (123 atoms): 27 s on one shared H100.", "rev-vdW-DF2 force constants of an adsorbate by finite differences in our DFT code, 3 runs (123 atoms): 555 to 855 s each on 16 vCPUs (AMD EPYC, Intel Xeon)."]}